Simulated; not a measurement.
{"formula": "Sc3IrO6", "space_group": "R-3", "property": "Seebeck coefficient against doping and temperature", "of": {"carriers": "holes"}, "method": {"name": "Boltzmann equation at a constant relaxation time, on r²SCAN's bands with spin–orbit coupling", "program": "The DFT code and BoltzTraP2 26.3.1", "known_error": "In our only tests with gaps over 1 eV in r²SCAN, on three oxides and TiCoSb, whose gaps reach 2.2 eV, it fell short of all 14 measured coefficients, typically by a third."}, "notes": ["BoltzTraP2 interpolated the bands from 120 k-points that symmetry leaves distinct, and misses further points near the edges by about 1 meV.", "Each mass is that of one parabolic band with as many holes and the same conductivity or Seebeck coefficient.", "The values without an axis are for grains of all orientations side by side.", "While one sign of carrier conducts, the coefficient depends on how the relaxation time changes with energy, and not on its length. The second set of values has scattering in proportion to the density of states, which in doped crystals missed measurements by more, nearly always falling short, and sometimes had the wrong sign.", "Doping only moves the Fermi level in the static crystal's bands, which is crude at 10²¹ per cm³. Phonon drag and polarons are left out, and whether the crystal can be so doped or so heated isn't calculated.", "The remaining notes are on the crystal's structure and ground state.", "In our tests on compounds of Rh, Ir, Pd, Pt or Au with oxygen or a halogen, the gap in r²SCAN was typically 30 to 50% narrower than HSE06's, which may itself be too wide.", "With spin–orbit coupling a gap in r²SCAN is usually too narrow, so it needn't be nearer the real one than the gap without."], "caution": "Some of these results are doubtful; see the notes after them.", "values": {"net_doping_per_cm3": [1e+18, 1e+19, 1e+20, 1e+21], "seebeck_coefficient_microvolt_per_K": {"300 K": [801, 603, 404, 204], "600 K": [827, 629, 430, 228], "900 K": [834, 636, 437, 235]}, "seebeck_coefficient_with_scattering_by_density_of_states_microvolt_per_K": {"300 K": [774, 575, 377, 180], "600 K": [817, 618, 420, 218], "900 K": [829, 631, 432, 230]}, "seebeck_coefficient_by_axis_microvolt_per_K": {"a": {"300 K": [802, 604, 405, 206], "600 K": [830, 632, 433, 231], "900 K": [837, 639, 440, 238]}, "c": {"300 K": [800, 602, 403, 201], "600 K": [822, 624, 425, 222], "900 K": [830, 631, 433, 230]}}, "conductivity_over_relaxation_time_1e18_per_ohm_m_s": {"300 K": [0.0009, 0.0089, 0.089, 0.8], "600 K": [0.00045, 0.0045, 0.045, 0.42], "900 K": [0.0003, 0.003, 0.03, 0.28]}, "conductivity_over_relaxation_time_by_axis_1e18_per_ohm_m_s": {"a": {"300 K": [0.00079, 0.0079, 0.079, 0.71], "600 K": [0.00041, 0.0041, 0.041, 0.38], "900 K": [0.00028, 0.0028, 0.028, 0.26]}, "c": {"300 K": [0.0011, 0.011, 0.11, 0.99], "600 K": [0.00054, 0.0054, 0.054, 0.5], "900 K": [0.00035, 0.0035, 0.035, 0.33]}}, "fermi_level_below_the_valence_band_top_eV": {"300 K": [-0.2, -0.15, -0.09, -0.02], "600 K": [-0.45, -0.33, -0.21, -0.09], "900 K": [-0.7, -0.52, -0.34, -0.16]}, "conductivity_mass_in_electron_masses": {"300 K": [31, 31, 32, 35], "600 K": [62, 62, 62, 67], "900 K": [93, 93, 94, 99]}, "seebeck_mass_in_electron_masses": {"300 K": [11, 11, 11, 9.9], "600 K": [6.6, 6.6, 6.6, 6.1], "900 K": [4.7, 4.7, 4.6, 4.3]}, "highest_power_factor_over_relaxation_time_1e10_W_per_m_K2_s": {"300 K": 3.3, "600 K": 2.2, "900 K": 1.6}, "doping_at_that_power_factor_per_cm3": {"300 K": 1e+21, "600 K": 1e+21, "900 K": 1e+21}, "seebeck_coefficient_at_that_power_factor_microvolt_per_K": {"300 K": 204, "600 K": 228, "900 K": 235}, "gap_of_these_bands_eV": 2.35}, "structure": {"cell": {"a": 8.851, "c": 10.367}, "sites": [["Sc", "18f", 0.0425, 0.2665, 0.2057], ["Ir", "3a", 0, 0, 0], ["Ir", "3b", 0, 0, 0.5], ["O", "18f", 0.0212, 0.2148, 0.4011], ["O", "18f", 0.0275, 0.1861, 0.8694]], "relaxed_in": "r²SCAN", "starting_structure": "a calculated one from the Alexandria database"}, "ground_state": {"method": "r²SCAN", "program": "dft", "energy_above_hull_meV_per_atom": 74, "magnetic_order": "none"}, "notes_on_the_results": {"notes": ["The holes are so heavy that they may hop rather than move in bands, which the calculation assumes.", "The bands have a gap of 2.35 eV, against a gap of 2.51 eV without spin–orbit coupling.", "Within 0.3 eV of their top, the valence bands have maxima at the zone-boundary point k = (0.5, 0.5, 0) (3 valleys) and at the zone-boundary point k = (0.5, 0, 0.5) (3 valleys, 0.05 eV lower). Here k is in the reciprocal axes of the conventional cell. Valleys with a barrier of under 15 meV between them count as one.", "The highest power factor is sought among the dopings of 10¹⁷ to 10²¹ per cm³ that give the coefficient the carriers' own sign, and leave the Fermi level within 0.5 eV of the gap. At 300, 600 and 900 K it is still rising at one of those limits."]}, "run_times": {"this_property": ["r²SCAN+SOC single point with band energies, 2 runs (20 atoms, 54 k-points): 14 s (bands at 35 k-points) and 46 s (bands at 117 k-points) on 16 vCPUs (AMD EPYC).", "BoltzTraP2, band interpolation and Boltzmann transport (20 atoms, 15 bands, 120 irreducible k-points): 5 s on 4 vCPUs (AMD EPYC).", "BoltzTraP2, band interpolation and search for valleys (20 atoms, 15 bands, 120 irreducible k-points): 2 s on 4 vCPUs (AMD EPYC).", "Together these used 16 vCPU-minutes."]}}